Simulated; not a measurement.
{"formula": "Na2YPaS4", "space_group": "P2/m", "property": "plasma frequency and Fermi velocity", "method": {"name": "r²SCAN", "program": "The DFT code and BoltzTraP2 26.3.1", "known_error": "In our tests on 28 metals, its plasma frequencies missed the measured ones by 13% in the median and were mostly too high, most of all in the magnets Fe and FeSn, at 1.7 and 2.6 times the measured."}, "notes": ["BoltzTraP2 interpolated the bands from 429 irreducible k-points. The sums over the Fermi surface are at 300 K, without spin–orbit coupling. The plasma frequency is Drude's, unscreened. All electrons are taken to have one mean free path λ, which isn't calculated. Correlations that make electrons heavier are left out.", "In reality an actinide's 5f bands are much changed by spin–orbit coupling and by correlation, which are left out, so these figures are only a rough guide wherever those bands reach the Fermi level.", "These are the figures of the magnetic order that is given, and can change much with that order.", "The remaining notes are on the crystal's structure and ground state.", "Few compounds of Pa have been made, so a missing competing phase is likelier than usual.", "A partly filled 5f shell has several states in r²SCAN, and a calculation can end in one that is up to 0.1 eV per atom above the lowest, with another gap and another ranking of the magnetic orders.", "r²SCAN puts the filled 5f levels of protactinium too high and the empty ones too low, which can close a gap.", "r²SCAN can give a metal moments that are too large, or that the real one lacks, and can choose the wrong order."], "caution": "Some of these results are doubtful; see the notes after them.", "structure": {"cell": {"a": 6.94, "b": 3.941, "c": 7.082, "beta": 108.75}, "sites": [["Na", "1a", 0, 0, 0], ["Na", "1e", 0.5, 0.5, 0], ["Y", "1f", 0, 0.5, 0.5], ["Pa", "1g", 0.5, 0, 0.5], ["S", "2m", 0.2424, 0, 0.7313], ["S", "2n", 0.2503, 0.5, 0.2645]], "relaxed_in": "r²SCAN", "starting_structure": "a calculated one from the Alexandria database"}, "values": {"plasma_frequency_eV": 0.48, "rms_fermi_velocity_1e5_m_per_s": 1.11, "resistivity_times_mean_free_path_1e-16_ohm_m2": 281, "lowest_plasma_frequency_eV": 0.23, "highest_plasma_frequency_eV": 0.58, "resistivity_times_mean_free_path_along_best_axis_1e-16_ohm_m2": 186, "resistivity_times_mean_free_path_along_worst_axis_1e-16_ohm_m2": null}, "ground_state": {"method": "r²SCAN", "program": "dft", "energy_above_hull_meV_per_atom": 46, "magnetic_order": "antiferromagnetic"}, "notes_on_the_results": {"notes": ["The plasma frequency is 0.58 eV along b, 0.55 along a and 0.23 normal to the ab plane, with a root mean square of 0.48. On their own k-mesh, these sums have 0.16 states per eV and atom at the Fermi level.", "The resistivity times λ is 186 × 10⁻¹⁶ Ω m² along b, 226 along a and 1100 normal to the ab plane, with a harmonic mean of 281. A product of over 999 isn't given as a value, since it is only rough, and the k-mesh's noise can make it far too low.", "In this method it has few carriers, whose number rests on a slight overlap of the bands, so these figures are only rough.", "The remaining notes are on the crystal's structure and ground state.", "The ground state's moments on protactinium are the spins alone, without the orbital moments that spin–orbit coupling brings. The real moments on protactinium, and their order, may be quite different, or they may vanish.", "Spin–orbit coupling takes the ground state's density of states at the Fermi level from 0.20 to 0.31 per eV per atom."]}, "run_times": {"this_property": ["r²SCAN single point with band energies, 5 runs (16 atoms, 240 k-points, spin-polarised): from 44 s (bands at 65 k-points) to 91 s (bands at 320 k-points) on 16 vCPUs (Intel Xeon), summing to 5.7 min.", "BoltzTraP2, band interpolation and Boltzmann transport, 3 runs (16 atoms, 12 bands): from 3 s (65 irreducible k-points) to 4 s (429 irreducible k-points) on 4 vCPUs (AMD EPYC), summing to 10 s.", "Together these used 92 vCPU-minutes."]}}